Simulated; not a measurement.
{"formula": "TeSe2O6", "space_group": "P2_1/c", "property": "band gap", "method": {"name": "HSE06, without phonons or spin–orbit coupling, but for the values that name the coupling", "program": "dft", "known_error": "In our tests on 150 semiconductors to which it gave 1 to 4 eV, HSE06 missed the measured gap by 0.3 eV on average, and was up to about 1 eV too narrow in ionic ones."}, "notes": ["HSE06's band edges were sought on its k-mesh, at points where the ground state's bands lie at or near their edges, and where its own levels pointed to a narrower gap. So a place that symmetry doesn't fix is usually taken from those bands, and is only rough.", "The change that spin–orbit coupling makes to the gap is from HSE06 made self-consistent with it.", "In our tests on 16 gaps under 4 eV, HSE06 with the coupling was 0.2 eV narrower than measured on average, and it can be 1 eV narrower in an ionic crystal.", "Coordinates of k are in the reciprocal axes of the conventional cell."], "structure": {"cell": {"a": 4.93, "b": 8.901, "c": 7.157, "beta": 109.36}, "sites": [["Te", "2a", 0, 0, 0], ["Se", "4e", 0.3584, 0.1459, 0.6765], ["O", "4e", 0.0958, 0.0486, 0.7306], ["O", "4e", 0.2504, 0.1723, 0.1893], ["O", "4e", 0.37, 0.6478, 0.5986]], "relaxed_in": "r²SCAN", "starting_structure": "a calculated one from the Open Quantum Materials Database"}, "values": {"band_gap_eV": 2.86, "gap_type": "indirect", "valence_top_at": "near k = (0.22, 0, −0.47)", "conduction_bottom_at": "zone-boundary point k = (0.5, 0, 0)", "least_direct_gap_eV": 2.98, "least_direct_gap_at": "zone-boundary point k = (0.5, 0, 0)", "band_gap_with_spin_orbit_eV": 2.71, "least_direct_gap_with_spin_orbit_eV": 2.84}, "ground_state": {"method": "r²SCAN", "program": "dft", "energy_above_hull_meV_per_atom": 72, "band_gap_eV": 2.19, "band_gap_with_spin_orbit_eV": 2.06, "magnetic_order": "none"}, "run_times": {"this_property": ["HSE06 single point with band energies, 2 runs (18 atoms, bands at 2 k-points): 10 s (12 k-points) and 1.9 min (40 k-points) on 16 vCPUs.", "HSE06+SOC single point with band energies (18 atoms, 12 k-points, bands at 2 k-points): 87 s on 16 vCPUs (AMD EPYC).", "Together these used 57 vCPU-minutes."]}}